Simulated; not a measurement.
{"formula": "GaSe", "space_group": "P-6m2", "property": "one free layer's structure and bands, and the energy to peel it off the crystal", "method": {"name": "r²SCAN+rVV10, with HSE06 for the gap that is marked so", "program": "dft", "known_error": "In our tests its exfoliation energies lay within the wide scatter of measurements for three crystals and 35% under the one measurement for a fourth, the gaps of 11 monolayers were on average a fifth narrower than tunnelling spectra give on a substrate (which itself narrows them), and the ionisation energies of three dichalcogenides were within 0.15 eV of the usual values on a substrate, so that with the narrow gaps their affinities came out 0.4 to 0.6 eV too large, while wide-gap BN's ionisation energy was 1.5 eV too small. Those tests were all without HSE06."}, "notes": ["The layer's values leave out spin–orbit coupling.", "The shortest contact between the crystal's layers is Se–Se.", "The layer was relaxed with about 14 Å of vacuum between its images, keeping its symmetry, and wasn't tested for distortions or unstable vibrations. Its cell is converged to about 0.3% by its stress, with any steps made between relaxations in fixed cells.", "The space group and the ground state are the bulk crystal's, as are the sizes of the errors in the later notes, though their warnings about the method hold for the layer too.", "The remaining notes are on the crystal's structure and ground state.", "The gap in r²SCAN+rVV10 is typically 20 to 30% too narrow, by our tests."], "caution": "Some of these results are doubtful; see the notes after them.", "values": {"exfoliation_energy_meV_per_Å2": 15.0, "exfoliation_energy_meV_per_atom": 46, "layer_band_gap_eV": 2.55, "layer_gap_is_direct": null, "layer_least_direct_gap_eV": 2.64, "layer_least_direct_gap_at": "Γ", "layer_band_gap_hse06_eV": 2.98, "layer_ionisation_energy_eV": 6.07, "layer_electron_affinity_eV": 3.52, "layer_magnetic_order": "none", "layer_thickness_between_outermost_nuclei_Å": 4.75, "layer_strain_when_freed_percent": 0.0, "layer_spacing_in_the_crystal_Å": 8.03, "shortest_contact_between_layers_Å": 3.94}, "structure": {"free_layer": {"layer_group_in_its_standard_setting": "p-6m2", "cell": {"a": 3.755, "b": 3.755, "gamma": 120.0}, "columns": ["element", "x", "y", "height_Å"], "atoms": [["Ga", 0.6667, 0.3333, -1.216], ["Ga", 0.6667, 0.3333, 1.216], ["Se", 0.0, 0.0, -2.373], ["Se", 0.0, 0.0, 2.373]], "relaxed_in": "r²SCAN+rVV10"}, "bulk_crystal": {"cell": {"a": 3.755, "c": 16.064}, "sites": [["Ga", "2g", 0, 0, 0.0757], ["Ga", "2h", "1/3", "2/3", 0.4243], ["Se", "2g", 0, 0, 0.3523], ["Se", "2i", "2/3", "1/3", 0.1477]], "relaxed_in": "r²SCAN+rVV10", "starting_structure": "a measured one from the Crystallography Open Database"}}, "ground_state": {"method": "r²SCAN+rVV10", "program": "dft", "energy_above_hull_meV_per_atom": 0, "magnetic_order": "none"}, "notes_on_the_results": {"notes": ["The layer's gap comes out indirect, with its valence top at a point 0.2 of the way from Γ to K and its conduction bottom at Γ, but by under 0.1 eV, too little for the method to settle.", "In HSE06, by the DFT code, at the same positions and without spin–orbit coupling, the layer's gap is 2.98 eV, direct or nearly so. The crystal's gap in HSE06 is 1.85 eV."]}, "run_times": {"this_property": ["r²SCAN+rVV10 single point, 4 runs: from 7 s (4 atoms, 36 k-points, cell with vacuum) to 19 s (8 atoms, 72 k-points) on 4 vCPUs (AMD EPYC), summing to 41 s.", "r²SCAN+rVV10 relaxation in a fixed cell, 4 runs (4 atoms, 36 k-points, cell with vacuum): from 12 s (2 steps) to 19 s (3 steps) on 4 vCPUs (AMD EPYC), summing to 62 s.", "r²SCAN+rVV10 single point with band energies, 3 runs (4 atoms, 36 k-points, cell with vacuum): from 10 s (bands at 12 k-points) to 14 s (bands at 57 k-points) on 4 vCPUs (AMD EPYC), summing to 35 s.", "HSE06 single point with band energies, 2 runs: 15 s (4 atoms, 72 k-points, bands at 1 k-point, cell with vacuum) and 56 s (8 atoms, 98 k-points, bands at 3 k-points) on 16 vCPUs (AMD EPYC).", "Together these used 28 vCPU-minutes."]}}